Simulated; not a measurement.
{"formula": "Rb3V5O14", "space_group": "P31m", "property": "piezoelectric response", "method": {"name": "r²SCAN, from the Berry phases and stresses of strained cells, the Born charges and the vibrations at Γ, at 0 K", "program": "dft", "known_error": "In our tests of r²SCAN on three crystals like wurtzite, d₃₃ was 2 to 20% from the measured one, and a soft crystal's coefficients, or those whose electrons' and atoms' parts largely cancel, can be much further off."}, "notes": ["The coefficients are the independent ones of one domain, in Voigt's notation, with x along a and y in the plane of a and b. e is for a held strain, and d for a free crystal. Both change sign in the inverted crystal.", "The remaining notes are on the crystal's structure and ground state.", "In our tests on thirteen oxides of pentavalent V, the gap in r²SCAN was from 13% narrower than the measured one to 30% wider, and more often wider."], "structure": {"cell": {"a": 8.657, "c": 5.373}, "sites": [["Rb", "3c", 0.3855, 0, 0], ["V", "2b", "1/3", "2/3", 0.4774], ["V", "3c", 0.7701, 0, 0.4939], ["O", "2b", "1/3", "2/3", 0.7801], ["O", "3c", 0.1676, 0, 0.4336], ["O", "3c", 0.7461, 0, 0.789], ["O", "6d", 0.1688, 0.7081, 0.3667]], "relaxed_in": "r²SCAN", "starting_structure": "a measured one from the Crystallography Open Database"}, "values": {"largest_longitudinal_e_C_per_m2": 0.5, "largest_longitudinal_d_pC_per_N": 14.5, "largest_shear_d_pC_per_N": 25.3, "size_of_hydrostatic_d_pC_per_N": 12.1, "largest_longitudinal_g_mV_m_per_N": 274, "largest_thickness_coupling_k2_percent": 7.7, "largest_shear_thickness_coupling_k2_percent": 5.0, "largest_clamped_film_e31f_C_per_m2": 0.29, "largest_harvesting_figure_GPa": 0.73, "e_C_per_m2": {"e11": 0.12, "e15": 0.43, "e31": 0.11, "e33": 0.32}, "d_pC_per_N": {"d11": 2.4, "d15": 24.8, "d31": -0.9, "d33": 13.9}, "elastic_constants_GPa": {"C11": 132, "C12": 70.5, "C13": 21.7, "C33": 25.7, "C44": 17.4, "C15": -1.1}}, "ground_state": {"method": "r²SCAN", "program": "dft", "energy_above_hull_meV_per_atom": 0, "magnetic_order": "none"}, "notes_on_the_results": {"notes": ["The longitudinal e is largest in size along (x, y, z) = (0.77, 0.00, 0.64), at +0.50 C/m². Of that, +0.59 comes from the electrons with the atoms held, and −0.09 from the atoms' shifts, to which the vibration at 221 cm⁻¹ (78% O and 22% V, by kinetic energy) gives −0.30.", "A plate's most nearly longitudinal thickness vibration has a coupling k² of up to 7.7%, with the plate's normal along c. Along it, the static permittivity with the cell held is 5.3, and the stiffness against stretching is 26 GPa. A shear thickness vibration's k² is up to 5.0%, with the normal along the lattice's [1 −1 0]. Its motion is along (x, y, z) = (0.04, 0.06, 1.00), with an e of 0.43 C/m² in size and a stiffness at zero field of 17.3 GPa. The static permittivity along that normal is 23.5.", "In a film that its substrate holds in the plane, the transverse coefficient e₃₁,f, which is the charge on its faces for a stretch in the plane, is up to 0.29 C/m² in size, with the film's normal along (x, y, z) = (0.80, 0.00, 0.60). With that normal, e₃₁,f is −0.29 C/m² for a stretch along (x, y, z) = (0.00, 1.00, 0.00), against −0.16 for one across that. Of the −0.29, −0.40 comes from the electrons with the atoms held, and +0.11 from the atoms' shifts, to which the vibration at 710 cm⁻¹ (59% O and 41% V, by kinetic energy) gives +0.40. The harvesting figure e₃₁,f²/ε is up to 0.73 GPa, with the normal along (x, y, z) = (0.42, 0.00, 0.91), where e₃₁,f is 0.24 C/m² in size and the film's relative permittivity is 9.0.", "In size, the largest longitudinal d is 14.5 pC/N, along (x, y, z) = (0.56, 0.00, 0.83). The largest voltage coefficient g of a plate with electrodes on its faces, which is d over the free crystal's permittivity, both along its normal, is 274 mV m/N, along c. The largest shear coefficient of any cut is 25.3 pC/N in size, with the field along the lattice's [1 −1 0], and the shear in a plane that contains the field. The hydrostatic coefficient, which is the polarisation that an equal pressure on all sides gives, is 12.1 pC/N in size. For a field along the polar axis, in whichever sense gives the larger result, the least of the three principal strain coefficients is −0.9 pC/N."]}, "run_times": {"this_property": ["r²SCAN DFPT Γ-point phonons, permittivity and Born charges with their ground state (22 atoms, 80 k-points, further k-points of its own for the field's response): 66 s on 16 vCPUs (AMD EPYC).", "r²SCAN single point with Berry-phase polarisation, 5 runs (22 atoms, 45 k-points): 21 to 38 s each on 4 vCPUs, summing to 2.5 min.", "Together these used 27 vCPU-minutes."]}}